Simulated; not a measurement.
{"formula": "SrCa3Se4", "space_group": "P4/mmm", "property": "band gap", "method": {"name": "HSE06, without phonons or spin–orbit coupling, but for the values that name the coupling", "program": "dft", "known_error": "In our tests on 150 semiconductors to which it gave 1 to 4 eV, HSE06 missed the measured gap by 0.3 eV on average, and was up to about 1 eV too narrow in ionic ones."}, "notes": ["The change that spin–orbit coupling makes to the gap is from HSE06 made self-consistent with it.", "In our tests on 16 gaps under 4 eV, HSE06 with the coupling was 0.2 eV narrower than measured on average, and it can be 1 eV narrower in an ionic crystal."], "caution": "The crystal's structure or ground state is in some doubt; see the notes after the results.", "structure": {"cell": {"a": 4.247, "c": 11.979}, "sites": [["Sr", "1a", 0, 0, 0], ["Ca", "1b", 0, 0, 0.5], ["Ca", "2h", 0.5, 0.5, 0.2536], ["Se", "1c", 0.5, 0.5, 0], ["Se", "1d", 0.5, 0.5, 0.5], ["Se", "2g", 0, 0, 0.256]], "relaxed_in": "r²SCAN+rVV10", "starting_structure": "a calculated one from the Open Quantum Materials Database"}, "values": {"band_gap_eV": 2.98, "gap_type": "direct", "valence_top_at": "Γ", "conduction_bottom_at": "Γ", "least_direct_gap_eV": 2.98, "band_gap_with_spin_orbit_eV": 2.83, "least_direct_gap_with_spin_orbit_eV": 2.83}, "ground_state": {"method": "r²SCAN+rVV10", "program": "dft", "energy_above_hull_meV_per_atom": 18, "band_gap_eV": 2.48, "magnetic_order": "none"}, "notes_on_the_results": {"notes": ["The remaining notes are on the crystal's structure and ground state.", "Another structure of this formula, one from Alexandria in space group Cmmm, lies 6 meV per atom below the crystal."]}, "run_times": {"this_property": ["HSE06 single point with band energies (8 atoms, 50 k-points, bands at 2 k-points): 14 s on 16 vCPUs (AMD EPYC).", "r²SCAN+SOC single point with band energies (8 atoms, 32 k-points, with a search for the band edges over many further k-points): 7 s on 16 vCPUs (AMD EPYC).", "HSE06+SOC single point (8 atoms, 50 k-points): 37 s on 16 vCPUs (AMD EPYC).", "r²SCAN single point, 2 runs (8 atoms): 8 s (50 k-points) and 11 s (196 k-points) on 4 vCPUs (AMD EPYC).", "r²SCAN single point with band energies, 3 runs (8 atoms, 50 k-points): from 6 s (bands at 10 k-points) to 9 s (bands at 40 k-points) on 4 vCPUs (AMD EPYC), summing to 22 s.", "Together these used 18 vCPU-minutes."]}}